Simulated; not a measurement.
{"formula": "GdNi", "space_group": "Cmcm", "property": "relaxed structure and ground state", "method": {"name": "r²SCANh", "program": "dft", "in_general": "The crystal is relaxed with density functional theory in a plane-wave PAW code, using r²SCANh, a hybrid of r²SCAN with a tenth of exact exchange, with spin. DFT starts from a learned potential's guess (PET-MAD or PET-OMat) where that lies near the starting structure, and from the starting structure too where the guess goes far. A few collinear magnetic orders are tried wherever a moment survives, and the relaxation keeps the starting symmetry unless such an order lowers it. All this is at 0 K, for perfectly ordered crystals, without zero-point energy, spin–orbit coupling, a Hubbard U or long-range dispersion forces. Here r²SCAN relaxes each crystal first and searches its magnetic orders. r²SCANh then relaxes it again on a coarser k-mesh, and its energy is corrected to the usual mesh by the change that r²SCAN shows between the two. That leaves an error of about 2 meV per atom in an insulator, and up to 20 in a metal. Where both functionals give a crystal no moments and a gap of over 0.15 eV, and r²SCAN shows that the coarser mesh displaces its structure, that is corrected in the same way.", "caveats": ["Elemental Ni's magnetic order and energy are in doubt, since its d orbitals have several states. In our tests in HSE06, a ferromagnet of lower symmetry lay 0.05 eV per atom below the cubic one that was compared."]}, "notes": ["r²SCANh began from r²SCAN's result, and ran on a coarser k-mesh. Its energy is corrected to the usual mesh by the change that r²SCAN shows between the two, which in a metal leaves it uncertain by 5 to 20 meV per atom.", "Elemental Ni's magnetic order and energy are in doubt, since its d orbitals have several states. In our tests in HSE06, a ferromagnet of lower symmetry lay 0.05 eV per atom below the cubic one that was compared."], "values": {"volume_Å3_per_atom": 20.38, "density_g_per_cm3": 8.8, "formation_energy_eV_per_atom": -0.289, "band_gap_eV": 0.0, "magnetic_order": "ferromagnetic", "net_spin_moment_μB_per_formula_unit": 7.5, "largest_atomic_spin_moment_μB": 7.21}, "structure": {"cell": {"a": 3.751, "b": 10.268, "c": 4.234}, "sites": [["Gd", "4c", 0, 0.1388, 0.25], ["Ni", "4c", 0, 0.4293, 0.25]], "relaxed_in": "r²SCANh", "starting_structure": "a measured one from the Crystallography Open Database", "before_relaxation": {"space_group": "Cmcm", "cell": {"a": 3.778, "b": 10.365, "c": 4.221}, "sites": [["Gd", "4c", 0, 0.14, 0.25], ["Ni", "4c", 0, 0.428, 0.25]]}}, "measured": ["Measured at an unlisted temperature: a = 3.778 Å, b = 10.365 Å and c = 4.221 Å (Blanco et al., Journal of Physics: Condensed Matter 4, 8233, 1992; COD 1539780). The relaxed volume is 1.3% smaller. In the measured cell, the relaxed fractional coordinates put every atom within 0.02 Å of its measured place."], "notes_on_the_results": {"notes": ["Relaxed GdNi: space group Cmcm, 4 atoms in the primitive cell, 20.38 Å³ per atom, 8.80 g/cm³", "Neighbours: Gd has 7 Ni (2 at 2.85, 4 at 2.91 and 1 at 2.98 Å) and 8 Gd (2 at 3.55, 4 at 3.64 and 2 at 3.75 Å). Ni has 2 Ni at 2.57 Å (111° apart) and 7 Gd (2 at 2.85, 4 at 2.91 and 1 at 2.98 Å).", "Formation energy: −0.289 eV per atom, from ferromagnetic hcp Gd (space group P6_3/mmc) and ferromagnetic fcc Ni (space group Fm-3m).", "Magnetism: ferromagnetic, with a net moment of 7.50 μB per formula unit (μ₀M = 2.144 T). The moments within atomic spheres, whose radii are about 0.4 of each atom's shortest bond and so grow with it, are Gd 7.21, Ni −0.24 μB. r²SCAN searched the magnetic orders from ten collinear starts, and its best with opposed spins was then relaxed in r²SCANh too. In r²SCANh that lies 12.5 meV per Gd above parallel spins, give or take 40 on these k-meshes, which is too little to rank them. In r²SCAN itself, the best order with opposed spins lies 9.1 meV per Gd above parallel spins.", "r²SCAN had relaxed the crystal to 20.36 Å³ per atom.", "Band gap (r²SCANh): none, so it is a metal."]}, "run_times": {"this_calculation": ["r²SCAN single point, 11 runs (spin-polarised): from 4 s (4 atoms, 120 k-points) to 20 s (8 atoms, 210 k-points, light settings) on 4 vCPUs, summing to 2.6 min.", "r²SCAN single point, 9 runs (spin-polarised): from 8 s (8 atoms, 270 k-points, light settings) to 42 s (8 atoms, 560 k-points) on 16 vCPUs, summing to 2.6 min.", "r²SCAN relaxation, 2 runs (4 atoms, spin-polarised, 6 steps): 31 s (480 k-points) and 92 s (2,560 k-points) on 4 vCPUs (Intel Xeon 6975P-C).", "r²SCAN relaxation (8 atoms, 240 k-points, spin-polarised, 5 steps): 12 s on 16 vCPUs (AMD EPYC).", "r²SCANh single point, 4 runs (spin-polarised): from 1.8 min (4 atoms, 288 k-points) to 8.8 min (8 atoms, 144 k-points) on 16 vCPUs, summing to 23 min.", "PBEsol+U single point, 4 runs (spin-polarised): from 4 s (4 atoms, 36 k-points) to 6 s (8 atoms, 18 k-points) on 4 vCPUs (Intel Xeon), summing to 20 s.", "PBEsol+U search for the lowest filling of the orbitals, 2 runs (spin-polarised, light settings): 7 s (4 atoms, 36 k-points) and 36 s (8 atoms, 18 k-points) on 4 vCPUs (Intel Xeon).", "r²SCANh relaxation, 2 runs (spin-polarised, 5 steps): 9.8 min (4 atoms, 288 k-points) and 22 min (8 atoms, 144 k-points) on 16 vCPUs (AMD EPYC).", "Together these used 16 vCPU-hours."]}}